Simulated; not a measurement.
{"formula": "La3In2Ga3O12", "space_group": "Ia-3d", "property": "lattice thermal conductivity", "of": {"temperature_K": 600}, "method": {"name": "the phonons' Boltzmann equation with three-phonon, four-phonon and isotope scattering, and wave-like tunnelling between branches, on forces from r²SCAN", "program": "The DFT code, phono3py 4.13 and FourPhonon 1.3, with our own scripts for the force constants", "known_error": "In our test of r²SCAN near 300 K on 44 crystals that are bonded in three dimensions, it lay typically 13% above single crystals' measured values and 50% above polycrystals', and one in ten was off by a factor of 2."}, "notes": ["The crystal is taken as perfectly ordered, and any mixing of its elements on one kind of site, as in a solid solution, would usually lower the conductivity, and greatly if their masses differ widely.", "The conductivity is a mean over directions, for the perfect lattice as it is at 0 K, whether or not that survives to this temperature.", "The force constants were fitted to the forces in 18 randomly displaced supercells, with Born charges found by perturbation theory with r²SCAN.", "The strongest bonds set the cubic forces' share, which says little of a loosely held atom.", "The carriers' medians are weighted by the heat that each mode carries, and that of the free path needn't be the product of the other two. These medians follow whichever modes still carry the heat, so more scattering can raise them.", "Branches are counted from the lowest at each wavevector.", "The phonons' mesh has 125 wavevectors, and a listed mode's share of the heat is that of all its equivalent wavevectors together. The modes nearest Γ also stand for the longer waves that the mesh misses, so their shares, and those of the lowest frequencies, depend on the mesh.", "Tunnelling between branches is in the conductivity, and is left out of the shares of the heat and of the medians.", "Wavevectors q are in the reciprocal axes of the conventional cell.", "The remaining notes are on the crystal's structure and ground state.", "The gap in r²SCAN is typically 20 to 30% too narrow, by our tests."], "values": {"conductivity_W_per_m_K": 3.8, "isotopically_pure_conductivity_W_per_m_K": 4.0, "conductivity_in_100_nm_grains_W_per_m_K": 2.6, "frequency_below_which_heat_is_carried_in_100_nm_grains_cm-1": {"50%": 51, "90%": 155}, "percent_of_heat_by_the_lowest_three_branches_in_100_nm_grains": 59, "lattice_thermal_diffusivity_mm2_per_s": 1.3, "isochoric_heat_capacity_MJ_per_m3_K": 2.85, "heat_carriers": {"median_free_path_nm": 54, "median_speed_km_per_s": 3.0, "median_lifetime_ps": 16, "percent_of_heat_capacity_that_carries_half_the_heat": 0.26}, "frequency_below_which_heat_is_carried_cm-1": {"50%": 44, "90%": 120}, "percent_of_heat_by_frequency_cm-1": {"0 to 40": 38, "40 to 60": 31, "60 to 80": 14, "80 to 100": 4, "100 to 120": 2, "120 to 140": 3, "140 to 160": 2, "160 to 180": 1, "over 180": 4}, "percent_of_heat_by_branch": {"1": 32, "2": 25, "3": 17, "4": 2, "5": 7, "6": 1, "7 to 240": 17}, "modes_that_carry_the_most_heat": [{"branch": 1, "at": "q = (1/5, 1/5, 0)", "equivalent_wavevectors": 12, "frequency_cm-1": 22, "speed_km_per_s": 3.0, "lifetime_ps": 76, "percent_of_heat": 15.8}, {"branch": 3, "at": "q = (1/5, 1/5, 0)", "equivalent_wavevectors": 12, "frequency_cm-1": 44, "speed_km_per_s": 5.9, "lifetime_ps": 16, "percent_of_heat": 12.8}, {"branch": 2, "at": "q = (1/5, 1/5, 0)", "equivalent_wavevectors": 12, "frequency_cm-1": 24, "speed_km_per_s": 3.3, "lifetime_ps": 41, "percent_of_heat": 10.2}, {"branch": 1, "at": "q = (2/5, 1/5, 1/5)", "equivalent_wavevectors": 24, "frequency_cm-1": 39, "speed_km_per_s": 3.0, "lifetime_ps": 20, "percent_of_heat": 6.0}, {"branch": 5, "at": "q = (2/5, 1/5, 1/5)", "equivalent_wavevectors": 24, "frequency_cm-1": 74, "speed_km_per_s": 5.2, "lifetime_ps": 6.5, "percent_of_heat": 5.9}, {"branch": 2, "at": "q = (2/5, 1/5, 1/5)", "equivalent_wavevectors": 24, "frequency_cm-1": 40, "speed_km_per_s": 3.1, "lifetime_ps": 17, "percent_of_heat": 5.6}, {"branch": 1, "at": "q = (3/5, 1/5, 0)", "equivalent_wavevectors": 24, "frequency_cm-1": 48, "speed_km_per_s": 2.6, "lifetime_ps": 15, "percent_of_heat": 3.2}, {"branch": 2, "at": "q = (3/5, 1/5, 0)", "equivalent_wavevectors": 24, "frequency_cm-1": 50, "speed_km_per_s": 2.8, "lifetime_ps": 12, "percent_of_heat": 3.0}], "heat_capacity_weighted_anharmonic_linewidth_percent_of_frequency": 3.4, "cubic_forces_at_classical_thermal_displacements_percent_of_harmonic": 23, "four_phonon_percent_of_heat_carrying_phonons_scattering": 6, "tunnelling_percent_of_conductivity": 26}, "structure": {"cell": {"a": 12.964}, "sites": [["La", "24c", 0.125, 0, 0.25], ["In", "16a", 0, 0, 0], ["Ga", "24d", 0.375, 0, 0.25], ["O", "96h", 0.0319, 0.0552, 0.6552]], "relaxed_in": "r²SCAN", "starting_structure": "a calculated one from the Materials Project"}, "ground_state": {"method": "r²SCAN", "program": "dft", "energy_above_hull_meV_per_atom": 0, "magnetic_order": "none"}, "notes_on_the_results": {"notes": ["The conductivity would be 5% higher without four-phonon scattering, and unchanged in the relaxation-time approximation.", "Our own correction for the longest sound waves, which phono3py's mesh samples poorly, gives 16% of the conductivity.", "The grains' walls are taken to scatter every phonon. The conductivity in grains includes 0.98 W/(m K) of tunnelling, which was calculated again with the walls' scattering added to the modes' widths.", "Tunnelling isn't calculated again for the mean values without four-phonon scattering and with one isotope of each element, but is held at 0.98 W/(m K).", "By the fitted force constants, the lowest optical mode at Γ is 75 cm⁻¹, with 62% of its kinetic energy on La and 28% on In; and the lowest mode of the waves that double the cell, at N, is 53 cm⁻¹, moving the atoms mostly across the wavevector, with 44% of its kinetic energy on La, 24% on In, 18% on Ga and 15% on O. A mode can be low because its atoms are heavy, so these shares needn't show which atom is held most loosely.", "A separate calculation of its harmonic spectrum, by frozen waves, found no imaginary mode at its own wavevectors."]}, "run_times": {"this_property": ["Drawing of randomly displaced supercells: 7 s on 4 vCPUs (AMD EPYC).", "r²SCAN single point, 22 runs: from 29 s (240 atoms, 2 k-points) to 4.4 min (400 atoms, 2 k-points) on 16 vCPUs, summing to 35 min.", "r²SCAN DFPT permittivity and Born charges with their ground state (80 atoms, 2×2×2 k-mesh, further k-points of its own for the field's response): 95 s on 16 vCPUs (Intel Xeon).", "phono3py and FourPhonon, phonon Boltzmann transport with three-phonon scattering and randomly sampled four-phonon processes, after a fit of force constants to given forces (80 atoms, 125 three-phonon q-points): 9.1 min on 32 vCPUs (AMD EPYC).", "Together these used 15 vCPU-hours."]}}